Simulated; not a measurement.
{"formula": "CoRhSi", "space_group": "P4/nmm", "property": "magnetic moments under pressure", "method": {"name": "r²SCAN, from cells of slightly less and more volume with the shape and atoms relaxed, at 0 K", "program": "dft", "known_error": "In our tests of r²SCAN on three strongly magnetic metals, the net moment's fall with pressure was within 12% of the measured one in two of them, but three times too small in YFe₂, and in 29 crystals whose d ln m/d ln V was 1 or more, another meta-GGA found no magnetic order in half, and typically differed by a factor of two in the rest."}, "notes": ["The remaining notes are on the crystal's structure and ground state.", "r²SCAN puts the magnetic metals Cr, Fe and Co too low in energy beside many of their compounds, so one that has been made can seem unstable, most of all where that element is among its competing phases.", "r²SCAN can give a metal moments that are too large, or that the real one lacks, and can choose the wrong order."], "caution": "Some of these results are doubtful; see the notes after them.", "values": {"log_moment_slope_with_log_volume": 1.24, "hydrostatic_bulk_modulus_GPa": 217}, "structure": {"origin_choice": 2, "cell": {"a": 3.468, "c": 6.138}, "sites": [["Co", "2a", 0.75, 0.25, 0], ["Rh", "2c", 0.25, 0.25, 0.3538], ["Si", "2c", 0.25, 0.25, 0.7372]], "relaxed_in": "r²SCAN", "starting_structure": "a calculated one from the Alexandria database"}, "ground_state": {"method": "r²SCAN", "program": "dft", "energy_above_hull_meV_per_atom": 60, "magnetic_order": "antiferromagnetic"}, "notes_on_the_results": {"notes": ["With 2% less and more volume (steps of 0.02 in ln V), and the shape and atoms relaxed, in the same magnetic order, the pressure changes by +4.53 and −4.13 GPa, which is a bulk modulus of 217 GPa. Each 1% of volume changes a by 0.34% and c by 0.32%.", "The integral of the spin density's size, which is 0.61 μB per atom, changes by −2.56% when squeezed and by +2.38% when stretched, so d ln m/d ln V is 1.24.", "Its elastic constants didn't settle whether the structure is mechanically stable, and these results are for it with its symmetry kept.", "The remaining notes are on the crystal's structure and ground state.", "The pattern of the opposed spins is in doubt, since the order that was lowest in rougher runs seems to lack a change of structure by which the ground state gained.", "In its magnetic order, a distortion strains the crystal by up to 1.9% and shifts atoms by up to 0.07 Å, which is averaged out in the structure that is given."]}, "run_times": {"this_property": ["r²SCAN relaxation in a fixed cell, 7 runs (12 atoms, 576 k-points, spin-polarised): from 14 s (1 step) to 91 s (4 steps) on 16 vCPUs, summing to 5.0 min."]}}